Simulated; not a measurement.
{"formula": "BiSbTe3", "space_group": "P2/m", "property": "barrier to an ion's migration", "of": {"ion": "Bi", "charge": 3, "mechanism": "interstitial", "path": "the easiest"}, "method": {"name": "a search for hops in the learned potential PET-MAD, which gave no path to be calculated in r²SCAN+rVV10", "program": "UPET 0.3.1 and ASE 3.30", "known_error": "For insulators' own interstitials we have compared only four barriers with measurements, and plain r²SCAN was 0.2 to 0.4 eV too low for F in three fluorites, and 0.06 for Ag in AgBr."}, "notes": ["The search ran in the learned potential PET-MAD, in a supercell of 60 atoms that repeats every 11.6 Å, with the crystal's lattice held. The interstitial and its saddles were then relaxed again in a cell of 240 atoms (19.9 Å), whose energies are given. The potential has no notion of charge.", "Within one search, any second potential only recalculates the energies, with no atom moved, and its figures aren't given here.", "The values leave out spin–orbit coupling.", "The remaining notes are on the crystal's structure and ground state.", "The ground state's two gaps alone don't show whether spin–orbit coupling has inverted the bands.", "Without spin–orbit coupling, the gap in r²SCAN+rVV10 of a compound of Pb, Bi or Po can be far wider than the real one, as it is in PbTe and Bi₂Te₃.", "With spin–orbit coupling a gap in r²SCAN+rVV10 is usually too narrow, unless the bands are inverted, so it needn't be nearer the real one than the gap without."], "structure": {"cell": {"a": 7.521, "b": 4.338, "c": 10.715, "beta": 103.49}, "sites": [["Bi", "2m", 0.3964, 0, 0.1946], ["Sb", "2n", 0.1015, 0.5, 0.8087], ["Te", "1a", 0, 0, 0], ["Te", "1e", 0.5, 0.5, 0], ["Te", "2m", 0.207, 0, 0.6467], ["Te", "2n", 0.2762, 0.5, 0.3593]], "relaxed_in": "r²SCAN+rVV10", "starting_structure": "an ordered model of a disordered alloy, made by putting other elements into a structure from the Materials Project or the Crystallography Open Database and relaxing it with the learned potential PET-OMat"}, "values": {"barrier_eV": null}, "ground_state": {"method": "r²SCAN+rVV10", "program": "dft", "energy_above_hull_meV_per_atom": 0, "magnetic_order": "none"}, "notes_on_the_results": {"notes": ["No barrier is given, since in the learned potential PET-MAD the extra Bi takes a site of Sb and pushes that atom out, which would then move on in its place.", "The interstitial can rest in several forms. Form A is at (0.10, 0.50, 0.83), with 6 Te at 3.09 to 3.20 Å and 1 Sb at 3.49 Å (1 atom of Sb has moved 3.2 Å). Form B, which is 0.14 eV higher, is at (0.00, 0.50, 0.50), with 6 Te at 3.06 Å and 2 Sb at 3.53 Å. Form C, which is 0.14 eV higher, is at (0.08, 0.50, 0.46), with 5 Te at 2.87 to 3.24 Å and 1 Sb at 3.07 Å (1 atom of Te has moved 1.0 Å). Form D, which is 0.22 eV higher, is at (0.50, 0.00, 0.50), with 6 Te at 3.07 to 3.11 Å and 2 Bi at 3.48 Å.", "Energies are counted from the interstitial's lowest form. The interstitial's lowest hops are one from form C to form D, of 3.80 Å, with its saddle at 1.01 eV; one from form B to form D, of 4.33 Å along ⟨110⟩, at 1.02 eV; one from form D to form D, of 4.34 Å along b, at 1.03 eV; one from form B to form C, of 4.39 Å, at 1.05 eV; one from form C to form C, of 4.34 Å along b, at 1.05 eV. Of 21 candidate hops, 18 were followed to a saddle, and 3 of those proved to be several hops in a row.", "As the potential relaxes them, without DFT, the hops that it followed to a saddle cross the crystal along b at 1.01 eV, which fails a check and may be far off. That figure doesn't count as a value. Every barrier, place, length and energy here, but the perfect crystal's, comes from structures that the learned potential relaxed and DFT didn't."]}, "run_times": {"this_property": ["The learned potential PET-MAD, relaxations and nudged elastic bands for an interstitial's hops, then single points of the smaller cell in PET-OMat (61 atoms, at least 18 paths, minima and saddles relaxed again with 241 atoms): 40 min on 16 vCPUs (AMD EPYC)."]}}